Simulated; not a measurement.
{"formula": "K2TbIO6", "space_group": "Fm-3m", "property": "electric field gradients and quadrupole couplings", "method": {"name": "r²SCAN", "program": "our DFT code", "known_error": "In our tests on 74 crystals, 83 quadrupole couplings of various elements lay typically 10% from the measured ones, and within 25% four times in five, though small ones can be far off."}, "notes": ["The gradients are for atoms at rest. Vzz is the tensor's principal value of largest size. A coupling is the size of eQVzz/h, for the isotope's tabulated quadrupole moment Q (Stone, IAEA, INDC(NDS)-0833, 2021).", "Spin–orbit coupling is left out, which can move the gradients at and beside I. In our tests it moved some heavy elements' by next to nothing, and Bi's in Bi₂Se₃ by over half.", "Any hyperfine field from the 4f moments of Tb is left out.", "The remaining notes are on the crystal's structure and ground state.", "Tb is calculated as trivalent, with its 4f electrons held in the core, so their moment and levels are left out. Its PAW file is pslibrary's, regenerated with an added f projector that was set by agreement with VASP.", "Tb's filled 4f level can really lie above the anions' bands, and narrow the gap greatly.", "The gap in r²SCAN is usually too narrow, unless a real 4f level lies inside it.", "The ground state's values with spin–orbit coupling are our DFT code's without it, plus the changes that VASP finds in r²SCAN, since our DFT code can't add it with our PAW files that hold 4f electrons in the core."], "structure": {"cell": {"a": 8.25}, "sites": [["K", "8c", 0.25, 0.25, 0.25], ["Tb", "4a", 0, 0, 0], ["I", "4b", 0.5, 0.5, 0.5], ["O", "24e", 0.2723, 0, 0]], "relaxed_in": "r²SCAN", "starting_structure": "a calculated one from the Alexandria database"}, "values": {"sites": {"K": {"Vzz_1e21_V_per_m2": 0.0}, "Tb": {"Vzz_1e21_V_per_m2": 0.0}, "I": {"Vzz_1e21_V_per_m2": 0.0}, "O": {"Vzz_1e21_V_per_m2": 14.4, "asymmetry": 0.0, "Vzz_axis": "along ⟨100⟩ (towards a neighbouring I)", "isotope": "17O", "quadrupole_coupling_size_MHz": 8.91, "highest_NQR_line_MHz": 2.67}}}, "ground_state": {"method": "r²SCAN", "program": "our DFT code", "energy_above_hull_meV_per_atom": 0, "magnetic_order_without_4f_moments": "none"}, "notes_on_the_results": {"notes": ["Among the atoms of O, Vzz lies along 3 different directions.", "By Löwdin's projections, O's p orbital along the axis of Vzz holds 1.44 electrons, and the two across it 1.84 each on average. These counts move charge from anions to cations, so they compare only between sites with like neighbours, and to about 0.03 electron. In our tests such counts followed large changes of a gradient, but not always those of about 10%."]}, "run_times": {"this_property": ["Our DFT code, r²SCAN single point with electric field gradients (10 atoms, 7×7×7 k-mesh): 8 s on 4 vCPUs (Intel Xeon).", "Our DFT code, r²SCAN single point (10 atoms, 7×7×7 k-mesh): 9 s on 4 vCPUs (Intel Xeon).", "Together these used 68 vCPU-seconds."]}}